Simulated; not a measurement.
{"formula": "CuAlTeS", "space_group": "Cc", "property": "Seebeck coefficient against doping and temperature", "of": {"carriers": "electrons"}, "method": {"name": "Boltzmann equation at a constant relaxation time, on HSE06's bands with spin–orbit coupling, as our own script fitted them to its levels and r²SCAN's", "program": "The DFT code and BoltzTraP2 26.3.1", "known_error": "In our only tests with gaps over 1 eV in r²SCAN, on three oxides and TiCoSb, whose gaps reach 2.2 eV, it fell short of all 14 measured coefficients, typically by a third."}, "notes": ["BoltzTraP2 interpolated the bands from 463 k-points that symmetry leaves distinct, and misses further points near the edges by about 1 meV.", "Each mass is that of one parabolic band with as many electrons and the same conductivity or Seebeck coefficient.", "The values without an axis are for grains of all orientations side by side. In so low a symmetry the axes are the conductivity's principal ones, which are found anew at each doping and temperature.", "While one sign of carrier conducts, the coefficient depends on how the relaxation time changes with energy, and not on its length. The second set of values has scattering in proportion to the density of states, which in doped crystals missed measurements by more, nearly always falling short, and sometimes had the wrong sign.", "The highest power factor is sought among the dopings of 10¹⁷ to 10²¹ per cm³ that give the coefficient the carriers' own sign, and leave the Fermi level within 0.5 eV of the gap.", "Doping only moves the Fermi level in the static crystal's bands, which is crude at 10²¹ per cm³. Phonon drag and polarons are left out, and whether the crystal can be so doped or so heated isn't calculated.", "The remaining notes are on the crystal's structure and ground state.", "r²SCAN puts Cu's and Ag's filled d levels too high, so such a compound's gap is typically 0.6 to 1.1 eV too narrow, and can close."], "structure": {"cell": {"a": 8.003, "b": 8.001, "c": 6.83, "beta": 124.73}, "sites": [["Cu", "4a", 0, 0.1511, 0], ["Al", "4a", 0.0449, 0.3941, 0.4986], ["Te", "4a", 0.148, 0.121, 0.7497], ["S", "4a", 0.15, 0.3788, 0.249]], "relaxed_in": "r²SCAN", "starting_structure": "a calculated one from the Open Quantum Materials Database"}, "values": {"net_doping_per_cm3": [1e+18, 1e+19, 1e+20, 1e+21], "seebeck_coefficient_microvolt_per_K": {"300 K": [-427, -259, -122, -34], "600 K": [-572, -377, -197, -69], "900 K": [-639, -442, -252, -104]}, "seebeck_coefficient_with_scattering_by_density_of_states_microvolt_per_K": {"300 K": [-261, -91, -59, -7], "600 K": [-422, -234, -106, -19], "900 K": [-514, -320, -154, -34]}, "seebeck_coefficient_by_axis_microvolt_per_K": {"best conducting": {"300 K": [-425, -259, -124, -37], "600 K": [-572, -377, -195, -75], "900 K": [-634, -437, -246, -112]}, "second": {"300 K": [-430, -261, -121, -27], "600 K": [-572, -377, -198, -73], "900 K": [-642, -444, -255, -108]}, "third": {"300 K": [-426, -257, -120, -37], "600 K": [-571, -376, -198, -59], "900 K": [-641, -444, -255, -91]}}, "conductivity_over_relaxation_time_1e18_per_ohm_m_s": {"300 K": [0.091, 0.84, 7.2, 56], "600 K": [0.073, 0.72, 6.8, 54], "900 K": [0.065, 0.65, 6.3, 51]}, "conductivity_over_relaxation_time_by_axis_1e18_per_ohm_m_s": {"best conducting": {"300 K": [0.095, 0.87, 7.7, 58], "600 K": [0.077, 0.76, 7.2, 57], "900 K": [0.068, 0.68, 6.5, 55]}, "second": {"300 K": [0.092, 0.85, 7.2, 55], "600 K": [0.073, 0.72, 6.8, 53], "900 K": [0.066, 0.66, 6.4, 50]}, "third": {"300 K": [0.087, 0.8, 6.7, 54], "600 K": [0.069, 0.68, 6.4, 53], "900 K": [0.062, 0.61, 5.9, 49]}}, "fermi_level_above_the_conduction_band_bottom_eV": {"300 K": [-0.04, 0.02, 0.11, 0.36], "600 K": [-0.18, -0.06, 0.08, 0.34], "900 K": [-0.34, -0.16, 0.03, 0.32]}, "conductivity_mass_in_electron_masses": {"300 K": [0.31, 0.34, 0.39, 0.51], "600 K": [0.39, 0.39, 0.41, 0.52], "900 K": [0.43, 0.43, 0.45, 0.55]}, "seebeck_mass_in_electron_masses": {"300 K": [0.6, 0.73, 0.99, 1.1], "600 K": [0.92, 0.94, 1.0, 1.2], "900 K": [1.0, 1.0, 1.1, 1.3]}, "highest_power_factor_over_relaxation_time_1e10_W_per_m_K2_s": {"300 K": 11, "600 K": 29, "900 K": 55}, "doping_at_that_power_factor_per_cm3": {"300 K": 1e+20, "600 K": 3e+20, "900 K": 8e+20}, "seebeck_coefficient_at_that_power_factor_microvolt_per_K": {"300 K": -122, "600 K": -133, "900 K": -114}, "gap_of_these_bands_eV": 2.43}, "ground_state": {"method": "r²SCAN", "program": "dft", "energy_above_hull_meV_per_atom": 45, "magnetic_order": "none"}, "notes_on_the_results": {"notes": ["The bands are r²SCAN's, corrected by a fit to HSE06's own levels at 62 k-points. Near the edges the fit misses a point that is left out of it by about 4 meV, on average.", "The bands have a gap of 2.43 eV, against a gap of 1.80 eV in r²SCAN with spin–orbit coupling.", "Within 0.3 eV of their bottom, the conduction bands have minima at Γ (one valley), at Γ (one valley, 0.05 eV higher) and at the zone-boundary point k = (0, 0, 0.5) (one valley, shared by 2 bands, 0.06 eV higher). Here k is in the reciprocal axes of the conventional cell. Valleys with a barrier of under 15 meV between them count as one."]}, "run_times": {"this_property": ["r²SCAN+SOC single point with band energies, 9 runs (8 atoms, 60 k-points): from 8 s (bands at 5 k-points) to 29 s (bands at 105 k-points) on 16 vCPUs (AMD EPYC), summing to 3.0 min.", "Gaussian-process model of a hybrid's correction to the bands, 4 runs: 3 to 5 s each on 4 vCPUs (AMD EPYC), summing to 15 s.", "HSE06+SOC single point with band energies, 3 runs (8 atoms, 3×3×3 k-mesh, light settings): from 90 s to 2.1 min (both of those: bands at 16 k-points) on 16 vCPUs (AMD EPYC), summing to 5.7 min.", "BoltzTraP2, band interpolation and Boltzmann transport (8 atoms, 16 bands, 463 irreducible k-points): 48 s on 4 vCPUs (AMD EPYC).", "BoltzTraP2, band interpolation and search for valleys (8 atoms, 16 bands, 463 irreducible k-points): 35 s on 4 vCPUs (AMD EPYC).", "Together these used 2.4 vCPU-hours."]}}